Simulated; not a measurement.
{"formula": "LaScF6", "space_group": "Fm-3m", "property": "surface energy and band edges", "of": {"face": "(1 0 0)", "termination": "F, with LaScF4 at 2.02 Å beneath it as cut"}, "method": {"name": "r²SCAN on a slab, with HSE06 for the band edges that are marked so", "program": "dft", "known_error": "In our tests on ten faces, ionisation energies were on average 0.4 eV off in HSE06 and 0.8 in r²SCAN, and up to 1.1 and 1.7 too low (MgO), and seven faces' affinities 0.3 and 0.4 eV off on average, and up to 0.9 and 1.2; the surface energy is untested."}, "notes": ["The band edges are the crystal's own, and leave out the face's states in the gap.", "The cut breaks 5.3 La–F (2.34 Å) bonds per nm², for the two new faces together.", "The slab is bare and stoichiometric. A learned potential (PET-OMat) chose its cut and starting positions, from which r²SCAN relaxed it, with its middle held. A reconstruction may have been missed.", "The remaining notes are on the crystal's structure and ground state.", "The gap of a halide in r²SCAN is typically 25 to 35% too narrow, by our tests."], "caution": "Some of these results are doubtful; see the notes after them.", "values": {"surface_energy_J_per_m2": 0.53, "ionisation_energy_eV": 10.07, "electron_affinity_eV": 2.49, "ionisation_energy_hse06_eV": 11.24, "electron_affinity_hse06_eV": 1.94, "gap_at_face_eV": 6.2, "filled_surface_states_above_valence_top_eV": 1.01, "empty_surface_states_below_conduction_bottom_eV": 0.37, "tensile_surface_stress_averaged_over_directions_N_per_m": 0.3, "outer_atoms_move_out_from_slab_middle_A": {"F": -0.05}}, "structure": {"cell": {"a": 8.708}, "sites": [["La", "4a", 0, 0, 0], ["Sc", "4b", 0.5, 0.5, 0.5], ["F", "24e", 0.2682, 0, 0]], "relaxed_in": "r²SCAN", "starting_structure": "a calculated one from the Alexandria database", "slab": {"atoms": 40, "thickness_A": 21.8, "surface_cell": {"a": 6.16, "b": 6.16, "gamma": 90.0}}}, "ground_state": {"method": "r²SCAN", "program": "dft", "energy_above_hull_meV_per_atom": 98, "magnetic_order": "none"}, "notes_on_the_results": {"notes": ["The gap is wider than any in our tests, so the band edges may be off by more than in those.", "Another cut of this face gives 0.6 J/m²."]}, "run_times": {"this_property": ["The learned potential PET-OMat, first guess at the structure, which DFT may not use (8 atoms): 10 s on 4 vCPUs (AMD EPYC).", "The learned potential PET-OMat, screening and relaxations of candidate slabs, 3 runs (at most 128 atoms): from 2.8 min (1 face) to 8.9 min (7 faces) on 16 vCPUs (AMD EPYC), summing to 16 min.", "r²SCAN relaxation in a fixed cell, 11 runs (cell with vacuum): from 11 s (40 atoms, 9 k-points, 5 steps) to 3.0 min (64 atoms, 6 k-points, 14 steps) on 16 vCPUs (Intel Xeon), summing to 9.4 min.", "r²SCAN single point, 13 runs: from 8 s (8 atoms, 96 k-points) to 66 s (40 atoms, 16 k-points, cell with vacuum) on 4 vCPUs (Intel Xeon), summing to 6.0 min.", "r²SCAN single point, 6 runs (cell with vacuum): from 14 s (48 atoms, 8 k-points) to 47 s (64 atoms, 8 k-points) on 16 vCPUs (Intel Xeon), summing to 2.7 min.", "r²SCAN single point with band energies, 5 runs (cell with vacuum): from 26 s (48 atoms, 12 k-points, bands at 16 k-points) to 2.9 min (64 atoms, 8 k-points, bands at 17 k-points) on 16 vCPUs (Intel Xeon), summing to 4.8 min.", "r²SCAN single point with band energies, 2 runs (8 atoms, bands at 1 k-point): 4 s (3×3×3 k-mesh) and 4 s (4×4×4 k-mesh) on 4 vCPUs (Intel Xeon).", "HSE06 single point, 5 runs: from 9 s (8 atoms, 3×3×3 k-mesh) to 68 s (24 atoms, 4 k-points, cell with vacuum) on 16 vCPUs (Intel Xeon), summing to 2.8 min.", "Together these used 9.9 vCPU-hours.", "These runs were for 6 cuts of its faces together."]}}